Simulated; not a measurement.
{"what": "Modifying a surface, as before an etch: H replaced by Cl, on diamond(111), with one H on each top C atom", "coverage": "16 exchanges in the cell, which is 18.3 per nm², or 1 for each (1×1) cell of the unreconstructed face", "series": "The coverage changes, through 1, 4, 8, 12 and 16 in the cell.", "method": "Plane-wave PAW DFT in our DFT code, with a smooth cutoff centred on 570 eV, a Γ-centred 3×3 mesh, a dipole correction, and Gaussian smearing of 0.02 eV, extrapolated to zero. Slabs and gases were relaxed in r²SCAN+rVV10. RPBE, rev-vdW-DF2 and HSE06 are single points on the r²SCAN+rVV10 structures and lattice, and of those only rev-vdW-DF2 has dispersion. The cell keeps the untreated lattice, so a modified layer can be strained. Energies have no zero-point, thermal or spin–orbit terms, and none is a barrier. Each slab's energy had a search for lower electronic states, spin-polarised ones included (a lighter one in HSE06). Each gas is the lowest of a few shapes, in each functional's own lowest spin, which needn't be the measured ground state.", "starting_surface": "C₉₆H₃₂, over 87.7 Å². The slab was cut from the bulk crystal, with 3 bilayers and an H-capped back. The lowest bilayer and its H are held.", "search": "Basin hopping with short anneals, on the learned potentials PET-MAD-XS and PET-MAD-S (1.6), which have no spin, tried 39,615 structures, with the added atoms on the surface, in its bonds and beneath it. From the lowest, 200 more were tried on another learned potential. The lowest structures at a lower coverage (repeated at other sites) and with other added elements were also tried here, first on a learned potential. The surface's own atoms could move, but none was added or lost beyond the exchange, which fixes only the net composition. A structure didn't count if a molecule had come off (but for a hydride that hydrogen bonds hold), if two like added atoms had bonded, if one lay among the held atoms, or if it stood over 6 Å above the starting top. DFT calculated 17 of them and relaxed 12, with PET-MAD-S choosing the optimiser's steps. The lowest in this cell needn't be the real surface's form, nor one that it can reach.", "known_errors": "This kind's check against measurements passed for structures, and missed for energies and levels. In r²SCAN+rVV10, 25 bond lengths of adatoms on metals, Si and Ge were off by a mean 1.3% (0.03 Å), and the commonest site was right in all 30 layers, though for I on Ni(100) the lowest structure was a rebuilt one, and not the measured overlayer. It overbound H, O, Cl and I on metals by a mean 12% of the bond to the free atom (0.41 eV in 14 cases, against a mark of 8%), and by 28% in the four with a halogen. On those 14, rev-vdW-DF2 erred by 12% and RPBE by 5%. They take the lowest calculated coverage, which can be below the measured one. In r²SCAN+rVV10, eight changes of a work function, ionisation energy or electron affinity were off by a mean 38% (0.51 eV, against a mark of 25%), and 11 of 12 measured signs were right. The largest error was 87% (2.6 eV), for O on diamond, where the search found a rebuilt layer that the real surface needn't have. No binding energy was checked on a semiconductor. Against nine measured enthalpies of reactions among main-group gases, the bare electronic energies were off by a mean 2% (0.16 eV) in r²SCAN+rVV10, 8% in RPBE, 5% in rev-vdW-DF2 and 2% in HSE06. Against four of tungsten's fluorides, which also lack spin–orbit coupling, r²SCAN+rVV10 overbound by a mean 7% (0.9 eV). Removal energies haven't been checked against measurements, and aren't etch rates. They can jump by several eV between coverages, with how well the hole heals. Of about 1,600 whose remaining atoms another calculation also reached, a fifth were over 10% lower with the rest in its lowest known form. RPBE's removal energies can be far below the others'. In one test each on Si, TiN and HfO₂, relaxing the slabs in RPBE at its own volume raised them by 1, 5 and 19% (up to 0.65 eV), which closed under a fifth of that difference. A second search, twice as hard and from another seed, ended over 0.05 eV a cell above or below the first in 3 of 78 plain overlayers, and in 33 of 76 rebuilt layers. Those 33 differed by a median 3% of the mean reaction energy (0.04 eV), and four by over 10%. On the same structures and one k-point, VASP differed from our DFT code by a mean 0.7% in both 173 reaction energies (0.01 eV) and 100 removal energies (0.03 eV). Lower structures can still have been missed. A rebuilt layer's shift of levels depends on the structure that its search ended in, which all the methods share. In 76 such layers a second search moved it by a mean 22% (0.24 eV) in r²SCAN+rVV10, and by up to 2 eV, with a change of sign. It moved 78 plain overlayers' shifts by a mean 4%, and seven of those by 0.05 to 0.5 eV.", "lowest_structure_in_r²SCAN+rVV10": "Back bonds broken in the cell, besides those of the atoms that were exchanged: 16. Added atoms that lie beneath a neighbour: 4. Atoms other than H, N, O, S and halogens that lie over 1.2 Å from the starting places that they best match: 32 C (up to 5.3 Å; 32 lifted by over 1.5 Å, and at most 5.3). With so many moved, another matching of the atoms could give far fewer broken and new bonds. Part or all of the modified layer has lifted off, as a free sheet or ribbon of C₃₂Cl₈ a cell, with no bond to the slab and 3.2 Å from its nearest atom, so all the values are for that, over the surface beneath.", "reaction_energies_eV (negative is downhill)": [{"reaction": "H(surface) + HCl(g) → Cl(surface) + H₂(g)", "mean_from_the_starting_surface": {"r²SCAN+rVV10": 2.09, "RPBE": 2.1, "rev-vdW-DF2": 2.06, "HSE06": 2.43}, "methods_on_its_sign": "they agree", "mean_from_12_to_16_in_the_cell": {"r²SCAN+rVV10": 2.04, "RPBE": 0.9, "rev-vdW-DF2": 2.16, "HSE06": 2.39}}, {"reaction": "H(surface) + 1/2 Cl₂(g) → Cl(surface) + 1/2 H₂(g)", "mean_from_the_starting_surface": {"r²SCAN+rVV10": 1.13, "RPBE": 1.19, "rev-vdW-DF2": 1.2, "HSE06": 1.45}, "methods_on_its_sign": "they agree"}], "taking_off_an_atom": {"about": "The energy to take one atom of the surface into the gas, alone or with ligands from within 5 Å. PET-MAD-S ranked up to 12 unlike atoms that have enough within that reach, mostly with only their own and the nearest others, and DFT relaxed what the easiest of those left behind. That had no further search, so each value is an upper bound on its reaction's energy in this cell. A lone atom was taken from a modified site. Bonds and moves are net changes, since a like atom can drop into the hole. Only these products were tried.", "from_this_surface": [{"leaves_as": "CCl(g)", "its_unpaired_electrons_in_r²SCAN+rVV10": 1, "energy_eV": {"r²SCAN+rVV10": 10.58, "RPBE": 9.69, "rev-vdW-DF2": 10.63, "HSE06": 10.75}, "methods_on_the_sign": "they agree", "bonds_cut": {"C–C": 3}, "its_ligands": "It had 1 of its 1 ligand already.", "atoms_tried": 11, "largest_move_of_the_rest_Å": 0.47}], "from_the_starting_surface": [{"leaves_as": "CH(g)", "its_unpaired_electrons_in_r²SCAN+rVV10": 1, "energy_eV": {"r²SCAN+rVV10": 11.48, "RPBE": 10.68, "rev-vdW-DF2": 11.51, "HSE06": 11.79}, "methods_on_the_sign": "they agree", "bonds_cut": {"C–C": 3}, "its_ligands": "It had 1 of its 1 ligand already.", "atoms_tried": 2, "largest_move_of_the_rest_Å": 0.11}], "gave_no_value": ["CCl₂", "CCl₄"]}, "the_modified_layer": {"about": "All in r²SCAN+rVV10, as means over each group. For the surface's own atoms, two numbers are the values before and after the modification. Bonds are judged by distance. A back bond joins two of the starting surface's atoms, other than H and terminal groups, and counts as broken once it's 25% longer or another atom has gone into it. ICOHP (more negative for a stronger covalent bond, and not a bond energy) and the bond order ICOBI come from our DFT code's own, still provisional projection, and compare only between bonds of the same elements. Bader's charges are left out where their basins are in doubt. Löwdin's depend on the projection, and show only trends.", "added_atoms": [{"atoms": "12 Cl, bonded to 1 C", "height_over_those_Å": 1.8, "Bader_charge_e": -0.22, "Löwdin_charge_e": -0.02, "Cl–C": {"length_Å": 1.831, "range_Å": [1.8, 1.88], "ICOHP_eV": -7.21, "ICOBI": 0.91}}, {"atoms": "4 Cl, bonded to 1 C, with at least one of those over 0.6 Å above it", "height_over_those_Å": -1.83, "Bader_charge_e": -0.23, "Löwdin_charge_e": -0.06, "Cl–C": {"length_Å": 1.87, "ICOHP_eV": -6.44, "ICOBI": 0.84}}], "lowest_and_highest_added_atom_over_the_starting_top_Å": [-1.35, 5.56], "mean_distance_to_the_nearest_like_added_atom_Å": {"Cl": 3.32}, "the_surface's_atoms": [{"atoms": "8 C, bonded to 1 Cl of the added atoms", "rise_Å": 0.03, "Bader_charge_e": [0.0, 0.13], "change_of_Löwdin_charge_e": 0.06, "back_bonds_an_atom": {"before": 4.0, "kept": 3.0, "broken": 1.0}, "kept_back_bonds": {"to": "C", "length_Å": [1.54, 1.54], "ICOHP_eV": [-10.67, -10.72], "ICOBI": [0.948, 0.953]}}, {"atoms": "8 lifted C, bonded to 1 Cl of the added atoms", "rise_Å": 4.71, "Bader_charge_e": [0.02, 0.15], "change_of_Löwdin_charge_e": 0.14, "back_bonds_an_atom": {"before": 3.5, "kept": 3.0, "broken": 0.5}, "kept_back_bonds": {"to": "C", "length_Å": [1.532, 1.533], "ICOHP_eV": [-10.78, -11.4], "ICOBI": [0.967, 0.994]}}], "broken_back_bonds_in_the_cell": 16, "the_cell's_net_and_summed_absolute_moments_μB": {"after": [0.0, 6.9]}}, "levels_eV": {"about": "The edges are the highest filled and lowest empty levels on the mesh, from the vacuum over the top face. The whole slab's are often states of its untreated back, so the upper half's take only levels with a third or more of their weight above about the starting slab's middle, and can jump by 1 eV or more as a level crosses that share. They are a thin slab's, which may be surface states, and aren't the bulk's ionisation energy or electron affinity.", "edges": {"r²SCAN+rVV10": {"before": {"whole_slab": [-3.81, -0.7], "upper_half": [-3.81, -0.7]}, "after": {"whole_slab": [-5.93, -5.27], "upper_half": [-5.93, -5.27]}}, "HSE06": {"before": {"whole_slab": [-4.24, -0.72], "upper_half": [-4.24, -0.72]}, "after": {"whole_slab": [-6.39, -5.05], "upper_half": [-6.39, -5.05]}}}, "rise_of_the_vacuum_level_over_the_held_atoms'_potential": {"r²SCAN+rVV10": 2.85, "RPBE": 2.79, "rev-vdW-DF2": 2.66, "HSE06": 2.98}}, "other_structures": {"others_that_r²SCAN+rVV10_relaxed_to_within_0.01_to_0.2_eV_a_cell": 0}, "structure": {"about": "Relaxed in r²SCAN+rVV10, in Cartesian Å, and without its 48 deepest atoms.", "cell": [[10.062, 0.0, 0.0], [-5.031, 8.714, 0.0], [0.0, 0.0, 26.0]], "added": ["Cl -3.05 5.45 14.37", "Cl 3.81 3.60 14.33", "Cl 0.71 7.63 14.31", "Cl -0.56 1.08 14.24", "Cl -2.38 5.83 10.08", "Cl 1.38 8.00 10.02", "Cl 3.35 3.34 10.01", "Cl 0.13 1.47 9.96", "Cl 6.09 3.97 7.48", "Cl 2.71 5.47 7.48", "Cl 5.23 1.12 7.48", "Cl -3.58 7.65 7.48", "Cl -1.06 3.30 7.48", "Cl 3.58 8.32 7.47", "Cl -0.19 6.16 7.47", "Cl 2.32 1.79 7.46"], "others": ["C 6.72 5.29 12.53", "C 4.17 3.81 12.52", "C 0.44 7.46 12.47", "C 9.24 0.93 12.39", "C 4.20 5.32 12.28", "C 5.49 3.08 12.28", "C 5.42 6.02 12.26", "C 6.71 3.78 12.26", "C 0.42 5.96 12.22", "C -0.87 8.21 12.21", "C 2.95 6.01 12.17", "C 5.47 1.66 12.17", "C 5.44 7.45 12.17", "C 7.95 3.09 12.16", "C -0.79 5.26 12.16", "C -2.09 7.50 12.16", "C 4.20 8.14 12.16", "C 7.93 1.67 12.15", "C 1.67 5.27 12.15", "C 4.18 0.92 12.15", "C -3.34 8.19 12.15", "C -0.82 3.83 12.15", "C 2.98 7.43 12.10", "C 6.71 0.97 12.10", "C 1.72 0.90 12.06", "C 0.43 3.14 12.06", "C 1.65 3.85 12.05", "C 2.94 1.61 12.04", "C -2.10 6.00 11.93", "C 1.67 8.17 11.86", "C 2.97 3.12 11.82", "C 0.41 1.64 11.80", "C 6.27 3.67 5.70", "C 2.54 5.77 5.70", "C 5.05 1.42 5.70", "C -1.24 3.60 5.70", "C -3.75 7.95 5.70", "C 3.75 8.02 5.70", "C -0.02 5.85 5.70", "C 2.49 1.49 5.69", "C 7.55 1.46 5.56", "C 5.03 5.81 5.56", "C 1.26 7.99 5.56", "C -2.51 5.81 5.56", "C 3.78 3.63 5.56", "C 0.00 1.45 5.56", "C 1.26 3.64 5.56", "C -1.26 7.99 5.56", "C 6.29 2.18 5.22", "C -2.51 4.36 5.22", "C 3.78 6.54 5.22", "C 0.01 0.00 5.22", "C 1.26 6.54 5.22", "C 0.00 4.36 5.22", "C 3.78 2.18 5.22", "C 2.52 0.01 5.22", "C 0.00 8.70 5.17", "C 2.52 4.34 5.17", "C 8.81 2.16 5.17", "C 6.29 6.52 5.17", "C 5.02 4.37 5.17", "C 7.53 0.01 5.16", "C -1.27 6.55 5.16", "C 1.24 2.19 5.16"]}, "run_times": ["r²SCAN+rVV10 relaxation of the starting surface in our DFT code, with other functionals' single points (128 atoms): 671 s on 16 vCPUs (AMD EPYC 9755).", "r²SCAN+rVV10 relaxations of a gas in our DFT code, with other functionals' single points, 5 runs (2 atoms): 29 to 1,543 s each on 8 vCPUs (AMD EPYC, Intel Xeon).", "relaxations with the treatment undone, on the learned potential PET-MAD-S (1.6): 174 s on 16 vCPUs (AMD EPYC 9755).", "r²SCAN+rVV10 relaxations of the surfaces that products leave behind, in our DFT code, with other functionals' single points, 3 runs (123 to 126 atoms): 2,418 to 10,810 s each on 16 vCPUs (AMD EPYC 9755, Intel Xeon 6975P-C).", "HSE06 single points in our DFT code, from r²SCAN+rVV10's states, 2 runs (128 atoms): 67 to 76 s each on one H100.", "a look for atoms to remove, on the learned potential PET-MAD-S (1.6), 2 runs: 79 to 130 s each on 16 vCPUs (AMD EPYC 9755).", "basin hopping on the learned potentials PET-MAD-XS and PET-MAD-S (1.6), 2 runs (128 atoms): 3,749 to 5,351 s each on 16 vCPUs (AMD EPYC).", "random changes to structures, with no calculation: 11 s on 4 vCPUs (AMD EPYC).", "relaxations with a learned potential, and not DFT, 3 runs (128 atoms): 2 to 25 s each on one shared H100.", "r²SCAN+rVV10 relaxations of a coverage's candidates in our DFT code, with other functionals' single points (128 atoms): 6,607 s on 16 vCPUs (AMD EPYC)."]}